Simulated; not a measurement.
{"formula": "(SCl3)(AsF6)", "space_group": "P2_12_12_1", "property": "orbital make-up of the electronic states", "method": {"name": "r²SCAN+rVV10, with Löwdin's projections of the states", "program": "our DFT code", "known_error": "In our tests on 61 crystals, our DFT code and VASP agreed within 0.05 eV on a centre and 1 point on a share nine times in ten, but another choice of orbitals often changes a share by 10 to 60% of itself, and typically moves a centre by 0.1 eV, or by 0.3 for an early metal's d and 0.7 for a metal's p."}, "notes": ["Our DFT code projects the states on free atoms' orbitals, made orthogonal by Löwdin's method, and our own script averages over energy, so counts and shares are approximate.", "A shell's centre is the mean energy of the middle 80% of its filled states, over all its element's atoms, and its marks are the means around their 10% and 90% points. Its count includes its share of the bonds, so a formally empty shell has one too.", "What a shell has below the lowest energy that is counted, as in the 2s bands of N, O and F, is left out, so its count can be short.", "Energies are from the valence-band top, and states are counted down to −12 eV, or −17 for As 4s. A shell may have gaps between its marks, so its centre is a mean and needn't be a level. Weight in a distant band can pull a mark far out, and the centre too.", "The shares of the highest filled and the lowest empty state are means over any states that are degenerate with them. Those within 0.3 eV can differ, since a flatter band nearby can outweigh that state.", "The rest of the states lies in shells that aren't named, such as most elements' outer s, or in no orbital, as between the atoms.", "The remaining notes are on the crystal's structure and ground state.", "In a crystal of molecules, the gap in r²SCAN+rVV10 was typically 35 to 45% narrower than by G₀W₀ in our tests."], "values": {"filled_shells": {"As 4s": {"electrons_per_atom": 0.6, "centre_eV": -8.91, "lower_mark_eV": -9.0, "upper_mark_eV": -8.9}, "As 4p": {"electrons_per_atom": 0.9, "centre_eV": -5.1, "lower_mark_eV": -5.5, "upper_mark_eV": -4.1}, "S 3p": {"electrons_per_atom": 2.6, "centre_eV": -4.73, "lower_mark_eV": -5.7, "upper_mark_eV": -1.1}, "Cl 3p": {"electrons_per_atom": 4.9, "centre_eV": -1.79, "lower_mark_eV": -5.5, "upper_mark_eV": -0.2}, "F 2p": {"electrons_per_atom": 5.6, "centre_eV": -2.3, "lower_mark_eV": -5.3, "upper_mark_eV": -0.8}}, "shares_within_0.3_eV_of_the_valence_band_top_percent": {"Cl 3p": 68, "S 3p": 12, "F 2p": 11, "the rest": 9}, "shares_within_0.3_eV_of_the_conduction_band_bottom_percent": {"Cl 3p": 50, "S 3p": 29, "F 2p": 2, "the rest": 18}, "shares_of_the_highest_filled_state_percent": {"Cl 3p": 67, "F 2p": 13, "S 3p": 11, "the rest": 9}, "shares_of_the_lowest_empty_state_percent": {"Cl 3p": 50, "S 3p": 29, "F 2p": 2, "As 4s": 1, "the rest": 18}}, "structure": {"cell": {"a": 7.625, "b": 8.461, "c": 11.954}, "sites": [["As", "4a", 0.2013, 0.0326, 0.3152], ["S", "4a", 0.1535, 0.477, 0.4758], ["Cl", "4a", 0.1332, 0.5077, 0.8798], ["Cl", "4a", 0.1576, 0.6818, 0.5567], ["Cl", "4a", 0.2164, 0.3242, 0.5942], ["F", "4a", 0.0239, 0.9345, 0.3723], ["F", "4a", 0.0989, 0.0396, 0.1856], ["F", "4a", 0.107, 0.2141, 0.3501], ["F", "4a", 0.1188, 0.8686, 0.758], ["F", "4a", 0.1919, 0.9707, 0.9445], ["F", "4a", 0.2011, 0.147, 0.781]], "relaxed_in": "r²SCAN+rVV10", "starting_structure": "a calculated one from the Materials Project"}, "ground_state": {"method": "r²SCAN+rVV10", "program": "our DFT code", "energy_above_hull_meV_per_atom": 0, "magnetic_order": "none"}, "run_times": {"this_property": ["Our DFT code, r²SCAN+rVV10 single point with density of states (44 atoms, 36 k-points, 280-point k-mesh for the density of states): 4.6 min on 16 vCPUs (Intel Xeon)."]}}